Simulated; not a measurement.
{"formula": "NaCaScBr6", "space_group": "P-31c", "property": "spin–orbit splittings at the band edges", "method": {"name": "r²SCAN with spin–orbit coupling", "program": "dft", "known_error": "In our tests on 11 semiconductors with no atom heavier than tellurium, r²SCAN's split-off energies were typically 5% under the measured ones (in Carrier and Wei, arXiv:cond-mat/0403409), while its gaps are usually too narrow, and its spin splittings have had only one test against measurement (Sakano et al., arXiv:1205.3005)."}, "notes": ["The bands, and so the gap, were made self-consistent with spin–orbit coupling, with no atom moved.", "The crystal has an inversion, which with time reversal keeps every level twofold, so no band's spins are split.", "Coordinates of k are in the reciprocal axes of the conventional cell.", "The remaining notes are on the crystal's structure and ground state.", "The gap of a halide in r²SCAN+rVV10 is typically 25 to 35% too narrow, by our tests."], "values": {"r²SCAN_gap_without_the_coupling_eV": 3.52, "r²SCAN_gap_with_the_coupling_eV": 3.42, "valence_top_at": "Γ", "conduction_bottom_at": "near k = (0.46, 0.04, 0.25)", "valence_spin_splitting_meV": 0, "valence_spin_splitting_coefficient_α_eV_Å": 0, "conduction_spin_splitting_meV": 0, "conduction_spin_splitting_coefficient_α_eV_Å": 0}, "structure": {"cell": {"a": 7.04, "c": 12.665}, "sites": [["Na", "2b", 0, 0, 0], ["Ca", "2c", "1/3", "2/3", 0.25], ["Sc", "2d", "2/3", "1/3", 0.25], ["Br", "12i", 0.0238, 0.3628, 0.6281]], "relaxed_in": "r²SCAN+rVV10", "starting_structure": "a calculated one from the Alexandria database"}, "ground_state": {"method": "r²SCAN+rVV10", "program": "dft", "energy_above_hull_meV_per_atom": 8, "magnetic_order": "none"}, "notes_on_the_results": {"notes": ["Without the coupling, neither edge is a threefold level that lies clear of the other bands, so no split-off energy is given."]}, "run_times": {"this_property": ["r²SCAN single point, 2 runs (18 atoms): 9 s (32 k-points) and 13 s (75 k-points) on 4 vCPUs (AMD EPYC).", "r²SCAN single point with band energies (18 atoms, 32 k-points, bands at 25 k-points): 7 s on 16 vCPUs (AMD EPYC).", "r²SCAN single point with band energies (18 atoms, 32 k-points, bands at 10 k-points): 12 s on 4 vCPUs (AMD EPYC).", "r²SCAN+SOC single point with band energies (18 atoms, 32 k-points, with a search for the band edges over many further k-points): 21 s on 16 vCPUs (Intel Xeon).", "Together these used 9.7 vCPU-minutes."]}}